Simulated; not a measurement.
{"formula": "C12H14BrNO2", "space_group": "P2_1", "property": "band gap", "method": {"name": "HSE06, without phonons or spin–orbit coupling, but for the values that name the coupling", "program": "dft", "known_error": ""}, "structure": {"cell": {"a": 7.764, "b": 5.576, "c": 13.234, "beta": 101.19}, "sites": [["C", "2a", 0.0125, 0, 0.3904], ["C", "2a", 0.034, 0.9825, 0.2787], ["C", "2a", 0.1623, 0.1718, 0.255], ["C", "2a", 0.1906, 0.968, 0.4635], ["C", "2a", 0.2523, 0.9265, 0.887], ["C", "2a", 0.2749, 0.7145, 0.9431], ["C", "2a", 0.3248, 0.1404, 0.4382], ["C", "2a", 0.3363, 0.956, 0.8045], ["C", "2a", 0.3432, 0.1416, 0.3265], ["C", "2a", 0.3803, 0.5331, 0.9175], ["C", "2a", 0.4445, 0.7753, 0.7772], ["C", "2a", 0.4648, 0.563, 0.835], ["H", "2a", 0.0426, 0.6756, 0.5968], ["H", "2a", 0.0804, 0.3663, 0.592], ["H", "2a", 0.0927, 0.5049, 0.7731], ["H", "2a", 0.0833, 0.8035, 0.2645], ["H", "2a", 0.1121, 0.3515, 0.2661], ["H", "2a", 0.1831, 0.9911, 0.5445], ["H", "2a", 0.171, 0.0688, 0.908], ["H", "2a", 0.1788, 0.1599, 0.175], ["H", "2a", 0.2398, 0.7863, 0.4545], ["H", "2a", 0.3201, 0.1221, 0.7613], ["H", "2a", 0.3906, 0.9607, 0.3144], ["H", "2a", 0.4, 0.3697, 0.9624], ["H", "2a", 0.4525, 0.9185, 0.1819], ["H", "2a", 0.4949, 0.6013, 0.385], ["O", "2a", 0.4124, 0.2694, 0.5031], ["O", "2a", 0.4251, 0.5478, 0.3191], ["N", "2a", 0.4787, 0.3064, 0.3092], ["Br", "2a", 0.1671, 0.6708, 0.0589]], "relaxed_in": "r²SCAN+rVV10", "starting_structure": "a measured one from the Crystallography Open Database"}, "values": {"band_gap_eV": 3.97, "gap_type": "direct", "valence_top_at": "Γ", "conduction_bottom_at": "Γ", "least_direct_gap_eV": 3.97, "band_gap_with_spin_orbit_eV": 3.97}, "ground_state": {"method": "r²SCAN+rVV10", "program": "dft", "energy_above_hull_meV_per_atom": 269, "band_gap_eV": 2.95, "magnetic_order": "none"}, "notes_on_the_results": {"notes": ["Spin–orbit coupling doesn't change the gap in r²SCAN on this structure, and so is taken not to change HSE06's."]}, "run_times": {"this_property": ["HSE06 single point with band energies (60 atoms, 18 k-points, bands at 6 k-points): 41 s on 32 vCPUs (Intel Xeon).", "r²SCAN single point, 2 runs (60 atoms): 8 s (18 k-points) and 12 s (72 k-points) on 16 vCPUs.", "r²SCAN single point with band energies, 2 runs (60 atoms, 18 k-points): 8 s (bands at 15 k-points) and 32 s (bands at 72 k-points) on 16 vCPUs (AMD EPYC).", "r²SCAN+SOC single point with band energies (60 atoms, 18 k-points, with a search for the band edges over many further k-points): 68 s on 16 vCPUs (AMD EPYC).", "Together these used 56 vCPU-minutes.", "Of these, the runs added for a study of the band edges with spin–orbit coupling (methods run: r²SCAN, r²SCAN+SOC) used 34 vCPU-minutes.", "A calculation may also rest on runs that weren't added for it."]}}